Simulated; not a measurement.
{"formula": "La3B2N5", "space_group": "P2_1/c", "property": "refractive index and optical absorption", "method": {"name": "r²SCAN by independent particles, moved to HSE06's gap, without excitons, local fields, phonons or spin–orbit coupling", "program": "dft", "known_error": "In our tests on 54 crystals with direct gaps over 1.2 eV, it missed the refractive index measured below the gap by 3% on average, while Abbe numbers were about a quarter too high, and absorption near the edge was often only half the measured."}, "notes": ["r²SCAN misplaces the f levels of La, so the transitions from or to them are unreliable.", "The onsets share the error of HSE06's gap. In our tests on 150 semiconductors to which it gave 1 to 4 eV, HSE06 missed the measured gap by 0.3 eV on average, and was up to about 1 eV too narrow in ionic ones.", "Coordinates of k are in the reciprocal axes of the conventional cell.", "The remaining notes are on the crystal's structure and ground state.", "The gap in r²SCAN is typically 20 to 30% too narrow, by our tests."], "structure": {"cell": {"a": 9.688, "b": 14.803, "c": 7.646, "beta": 89.97}, "sites": [["La", "4e", 0.005, 0.1101, 0.1235], ["La", "4e", 0.0112, 0.1121, 0.6296], ["La", "4e", 0.2991, 0.1931, 0.8783], ["La", "4e", 0.3177, 0.5341, 0.138], ["La", "4e", 0.3257, 0.5304, 0.6171], ["La", "4e", 0.3269, 0.7469, 0.8764], ["B", "4e", 0.0944, 0.748, 0.624], ["B", "4e", 0.2305, 0.1055, 0.3761], ["B", "4e", 0.4395, 0.1421, 0.5341], ["B", "4e", 0.4403, 0.1459, 0.2215], ["N", "4e", 0.0549, 0.236, 0.8777], ["N", "4e", 0.1384, 0.0292, 0.3758], ["N", "4e", 0.1572, 0.0208, 0.8686], ["N", "4e", 0.1615, 0.6624, 0.1214], ["N", "4e", 0.1845, 0.6674, 0.6278], ["N", "4e", 0.2869, 0.1385, 0.5454], ["N", "4e", 0.2878, 0.1407, 0.2092], ["N", "4e", 0.4757, 0.6015, 0.837], ["N", "4e", 0.4737, 0.6092, 0.4105], ["N", "4e", 0.4942, 0.6857, 0.1207]], "relaxed_in": "r²SCAN", "starting_structure": "a measured one from the Crystallography Open Database"}, "values": {"refractive_index_at_long_wavelengths": 2.54, "electronic_permittivity": 6.46, "refractive_index_at_589_nm": 2.73, "refractive_index_at_589_nm_by_polarisation": {"at 5° from c": 2.68, "along b": 2.75, "nearly perpendicular to the bc plane": 2.77}, "birefringence_at_long_wavelengths": 0.057, "birefringence_at_589_nm": 0.088, "abbe_number": null, "onset_of_direct_absorption_at_1_per_μm_eV": 2.45, "onset_above_band_gap_eV": 0.44, "onset_of_direct_absorption_at_10_per_μm_eV": 3.04, "direct_absorption_at_589_nm_per_μm": 0, "efficiency_of_an_ideal_solar_cell_0.5_μm_thick_by_direct_absorption_percent": 12.1}, "ground_state": {"method": "r²SCAN", "program": "dft", "energy_above_hull_meV_per_atom": 0, "magnetic_order": "none"}, "notes_on_the_results": {"notes": ["Every transition is moved up by 0.57 eV, which makes the least direct gap 2.09 eV, as in HSE06. The band gap in HSE06 is 2.01 eV, and without phonons nothing is absorbed between the two.", "The transition across r²SCAN's least direct gap, at a point near k = (0.33, 0, 0), is forbidden or nearly so: its Kane energy 2|p|²/m is under 0.01 eV. The first transition at that point whose mean Kane energy is 1 eV or more lies 2.02 eV higher.", "Direct absorption that is under 1 per μm, but can still matter in a thick piece, begins at the least direct gap of 2.09 eV.", "Some polarisation reaches 1 per μm at 2.39 eV, and at 2.51 eV all of them do, a spread of 0.12 eV. The first polarisation lies along b and the last at 32° from a, 90° apart.", "Up to 9 eV, the mean ε₂, smoothed, has a peak of 7.0 at 7.8 eV.", "The mean index rises by 0.2285 from 656 to 486 nm, for an Abbe number of 7.6, which doesn't count, since the crystal absorbs at or near those wavelengths.", "Sunlight (AM1.5G) offers 14.4 mA/cm² above the band gap of 2.01 eV, of which a film 500 nm thick on a mirror, with no reflection at its front, absorbs 7.7 by direct transitions. With only the radiative loss of a perfect absorber with that gap, a film's efficiency would be 12.1%."]}, "run_times": {"this_property": ["HSE06 single point with band energies (80 atoms, 6 k-points, bands at 7 k-points): 2.1 min on 32 vCPUs (AMD EPYC).", "r²SCAN single point with independent-particle optics (80 atoms, 18 k-points, 523 empty bands): 42 min on 32 vCPUs (AMD EPYC).", "r²SCAN single point with independent-particle optics (80 atoms, 18 k-points, 1 k-point for the optics, 400 empty bands): 1.9 min on 16 vCPUs (AMD EPYC).", "Together these used 24 vCPU-hours."]}}